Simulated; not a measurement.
{"formula": "C26H32N4O8Zn", "space_group": "P-1", "property": "band gap under pressure", "method": {"name": "r²SCAN+rVV10, from cells of slightly less and more volume with the shape and atoms relaxed, at 0 K", "program": "dft", "known_error": "In our tests of r²SCAN on nine mostly stiff crystals without moments, the gap's dE/d ln V was on average 1.0 eV from the measured one and its dE/dP 7 meV per GPa, though a soft crystal's error per GPa can be many times that."}, "notes": ["Its molecules, chains or layers are only weakly bound to one another, so the modulus, and any slope per GPa, is rough.", "The remaining notes are on the crystal's structure and ground state.", "The gap in r²SCAN+rVV10 is typically 20 to 30% too narrow, by our tests."], "structure": {"cell": {"a": 8.346, "b": 8.918, "c": 9.899, "alpha": 67.62, "beta": 64.34, "gamma": 77.55}, "sites": [["N", "2i", 0.1267, 0.1559, 0.0273], ["N", "2i", 0.2562, 0.9481, 0.8419], ["H", "2i", 0.0164, 0.3804, 0.9312], ["H", "2i", 0.1029, 0.3761, 0.0679], ["H", "2i", 0.093, 0.4817, 0.3025], ["H", "2i", 0.1484, 0.8007, 0.7117], ["H", "2i", 0.1405, 0.085, 0.1318], ["H", "2i", 0.1417, 0.0734, 0.3505], ["H", "2i", 0.2114, 0.6004, 0.8026], ["H", "2i", 0.2646, 0.0114, 0.7287], ["H", "2i", 0.285, 0.2619, 0.7899], ["H", "2i", 0.2832, 0.7065, 0.9773], ["H", "2i", 0.349, 0.7527, 0.4164], ["H", "2i", 0.3938, 0.2283, 0.9187], ["H", "2i", 0.4266, 0.7536, 0.7744], ["H", "2i", 0.391, 0.9265, 0.9834], ["H", "2i", 0.4668, 0.2355, 0.5158], ["H", "2i", 0.5134, 0.0231, 0.7796], ["Zn", "1a", 0, 0, 0], ["C", "2i", 0.0275, 0.3088, 0.0445], ["C", "2i", 0.1271, 0.7899, 0.2813], ["C", "2i", 0.1578, 0.7168, 0.8229], ["C", "2i", 0.1863, 0.4847, 0.3505], ["C", "2i", 0.2164, 0.6319, 0.3517], ["C", "2i", 0.2448, 0.1802, 0.4238], ["C", "2i", 0.2739, 0.3427, 0.4156], ["C", "2i", 0.2916, 0.7749, 0.8565], ["C", "2i", 0.3025, 0.1765, 0.8971], ["C", "2i", 0.3348, 0.6357, 0.4149], ["C", "2i", 0.3795, 0.0125, 0.8738], ["C", "2i", 0.3973, 0.3491, 0.4731], ["C", "2i", 0.4325, 0.496, 0.4718], ["O", "2i", 0.0449, 0.7894, 0.2008], ["O", "2i", 0.1469, 0.9134, 0.3042], ["O", "2i", 0.1521, 0.186, 0.3418], ["O", "2i", 0.3039, 0.0532, 0.4968]], "relaxed_in": "r²SCAN+rVV10", "starting_structure": "a measured one from the Crystallography Open Database"}, "values": {"gap_slope_with_pressure_meV_per_GPa": -102, "gap_slope_with_log_volume_eV": 1.61, "least_direct_gap_slope_with_log_volume_eV": 1.49, "hydrostatic_bulk_modulus_GPa": 15.8}, "ground_state": {"method": "r²SCAN+rVV10", "program": "dft", "energy_above_hull_meV_per_atom": 139, "band_gap_eV": 2.17, "magnetic_order": "none"}, "notes_on_the_results": {"notes": ["With 2% less and more volume (steps of 0.02 in ln V), and the shape and atoms relaxed, the pressure changes by +0.35 and −0.29 GPa, which is a bulk modulus of 15.8 GPa. Each 1% of volume changes a by 0.40%, b by 0.12% and c by 0.27%, and the angles too.", "The r²SCAN+rVV10 gap changes by −32 meV when squeezed and by +33 meV when stretched, so dE/d ln V is 1.61 eV and dE/dP is −101.6 meV per GPa.", "The least direct gap changes by −29 meV when squeezed and by +30 meV when stretched, so its dE/d ln V is 1.49 eV and its dE/dP is −93.9 meV per GPa.", "The remaining notes are on the crystal's structure and ground state.", "Its volume ends 6% smaller than in the measured structure from which it began. The calculation leaves out thermal and zero-point expansion."]}, "run_times": {"this_property": ["r²SCAN+rVV10 relaxation in a fixed cell, 11 runs (71 atoms, 72 k-points): from 29 s (1 step) to 1.8 min (9 steps) on 16 vCPUs (AMD EPYC), summing to 14 min.", "r²SCAN+rVV10 single point with band energies, 3 runs (71 atoms, 18 k-points, bands at 66 k-points): 24 to 29 s each on 16 vCPUs (AMD EPYC), summing to 79 s.", "Together these used 4.0 vCPU-hours."]}}